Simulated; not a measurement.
{"formula": "Ra2CmSbO6", "space_group": "Fm-3m", "property": "relaxed structure and formation energy", "method": {"name": "r²SCAN", "program": "dft", "known_error": "On compounds of Pa to Cm in our tests, with or without rVV10, it missed over 50 measured formation enthalpies by 0.07 to 0.08 eV per atom and 147 volumes by 2.2% on average."}, "notes": ["DFT took every step of the relaxation. No distortion of lower symmetry was looked for, except any that an order of spins or orbitals brings, so the crystal may be unstable against one.", "The values with spin–orbit coupling rest on a further run, with no atom moved and the spins started along c. All the others leave it out. With Pa to Cm we haven't tested the coupling's effect on the formation energy against measurement, and it can differ much between functionals and between programs.", "The hull is built from a list of measured and predicted phases of these elements, in the same method. Most of those were relaxed by a learned potential and then loosely by DFT, which in a few left the potential's cell as it was.", "In our tests the cohesive energies of Th to Cm missed by up to 1 eV per atom.", "The density takes Cm's mass number as 247.", "Nearly all the compounds of Cm and Ra from which the hull is built are copies of like elements' compounds, so a missing competing phase is likelier than usual.", "Radium and curium have no stable isotopes, so this crystal is radioactive.", "Its gap is called direct or indirect in the zone of the magnetic cell, which is twice as large as the crystal's primitive cell and folds its bands.", "The gap in r²SCAN is typically 20 to 30% too narrow, by our tests.", "With spin–orbit coupling a gap in r²SCAN is usually too narrow, so it needn't be nearer the real one than the gap without.", "r²SCAN can choose the wrong magnetic order, or give one to a crystal that really has none."], "structure": {"cell": {"a": 8.645}, "sites": [["Ra", "8c", 0.25, 0.25, 0.25], ["Cm", "4a", 0, 0, 0], ["Sb", "4b", 0.5, 0.5, 0.5], ["O", "24e", 0.2681, 0, 0]], "relaxed_in": "r²SCAN", "before_relaxation": {"source": "a guess, made by putting other elements into another crystal's structure, with its cell estimated from like compounds, by learned potentials and a fit to DFT's volumes", "space_group": "R-3", "cell": {"a": 6.164, "c": 14.996}, "sites": [["Ra", "6c", 0, 0, 0.2509], ["Cm", "3a", 0, 0, 0], ["Sb", "3b", 0, 0, 0.5], ["O", "18f", 0.0255, 0.4736, 0.2446]]}}, "values": {"formation_energy_eV_per_atom": -2.773, "energy_above_hull_meV_per_atom": 0, "cohesive_energy_eV_per_atom": 5.4, "band_gap_eV": 2.95, "gap_is_direct": false, "least_direct_gap_eV": 3.21, "density_g_per_cm3": 9.43, "volume_Å3_per_atom": 16.15, "magnetic_order": "antiferromagnetic", "kind_of_order_is_decided_in_this_method": true, "net_moment_μB_per_formula_unit": 0.0, "formation_energy_with_spin_orbit_eV_per_atom": -2.761, "band_gap_with_spin_orbit_eV": 2.5, "dimensions_of_bonding": 3, "is_polar": false, "nearest_neighbours_Å": {"Sb–O": 2.01, "Cm–O": 2.32, "Ra–O": 3.06}, "neighbours": {"Ra": "12 O at 3.06 Å [RaO₁₂ cuboctahedron]", "Cm": "6 O at 2.32 Å [CmO₆ octahedron]", "Sb": "6 O at 2.01 Å [SbO₆ octahedron]", "O": "1 Sb at 2.01 Å, 1 Cm at 2.32 Å and 4 Ra at 3.06 Å"}, "shortest_distances_of_other_pairs_Å": {"Ra–Cm": 3.74, "Ra–Sb": 3.74}, "lowest_mixture_of_other_formulas": [{"formula": "Ra4Sb2O9", "space_group": "P6_3/mmc", "share_of_atoms": 0.75, "formation_energy_eV_per_atom": -2.391, "structure_is_by_analogy": true}, {"formula": "Cm2O3", "space_group": "Ia-3", "share_of_atoms": 0.25, "formation_energy_eV_per_atom": -3.499, "structure_is_by_analogy": true}], "energy_above_that_mixture_meV_per_atom": -105}, "notes_on_the_results": {"notes": ["The crystal's relaxation began in space group R-3 with 10 atoms in the primitive cell, and ended within 0.03 Å of the higher symmetry of space group Fm-3m.", "Through its 12 O, Ra shares faces with 6 Ra, 4 Cm and 4 Sb, and corners with 12 Ra. Through its 6 O, Cm shares faces with 8 Ra, and corners with 6 Sb. Through its 6 O, Sb shares faces with 8 Ra, and corners with 6 Cm.", "The formation energy is relative to bcc Ra, antiferromagnetic distorted double hcp Cm, rhombohedral Sb and O₂ molecules.", "No other structure of this formula was found to lie lower.", "The relaxed crystal is itself among the listed phases, one built by analogy with a form of Ba₂NdSbO₆."]}, "run_times": {"relaxation_and_ground_state": ["r²SCAN single point, 2 runs (10 atoms, 4×4×4 k-mesh, spin-polarised): 45 s (light settings) and 57 s on 4 vCPUs (Intel Xeon).", "r²SCAN single point, 2 runs (20 atoms, 32 k-points, spin-polarised, light settings): 18 to 20 s each on 16 vCPUs (Intel Xeon).", "r²SCAN relaxation, 5 runs (spin-polarised): from 35 s (10 atoms, 6×6×6 k-mesh, 2 steps) to 2.1 min (20 atoms, 36 k-points, 9 steps) on 16 vCPUs (Intel Xeon), summing to 5.6 min.", "r²SCAN single point with band energies, 3 runs (20 atoms, spin-polarised): from 25 s (24 k-points, bands at 13 k-points) to 93 s (108 k-points, bands at 84 k-points) on 16 vCPUs (Intel Xeon), summing to 2.9 min.", "r²SCAN+SOC single point with band energies, 2 runs (20 atoms, 24 k-points): 3.4 min (bands at 13 k-points) and 31 min (with a search for the band edges over many further k-points) on 16 vCPUs (Intel Xeon).", "Together these used 12 vCPU-hours."]}}